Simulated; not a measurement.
{"formula": "CsCeCdSe3", "space_group": "Cmcm", "property": "relaxed structure and ground state", "method": {"name": "optB88-vdW", "program": "VASP 6.6.1", "in_general": "The crystal is relaxed with density functional theory in VASP, a plane-wave PAW code, using optB88-vdW, a nonlocal van der Waals functional, with spin. DFT starts from a learned potential's guess (PET-MAD or PET-OMat) where that lies near the starting structure, and from the starting structure too where the guess goes far. A few collinear magnetic orders are tried wherever a moment survives, and the relaxation keeps the starting symmetry unless such an order lowers it. All this is at 0 K, for perfectly ordered crystals, without zero-point energy, spin–orbit coupling or a Hubbard U. VASP gives the energies, forces and stresses, and our own optimiser moves the atoms and the cell, with the stress corrected for the finite cutoff.", "caveats": ["A partly filled f shell can have several states, which VASP didn't search, so this one may not be the lowest. We haven't tested this functional against measurements on such crystals."]}, "notes": ["Ce's 4f electrons are in the valence. Functionals often place such levels poorly, and we haven't tested optB88-vdW on them.", "A partly filled f shell can have several states, which VASP didn't search, so this one may not be the lowest. We haven't tested this functional against measurements on such crystals."], "caution": "Some of these results are doubtful; see the notes after them.", "values": {"volume_Å3_per_atom": 33.11, "density_g_per_cm3": 5.2, "formation_energy_eV_per_atom": -1.41, "band_gap_eV": 0.34, "least_direct_gap_eV": 0.34, "magnetic_order": "antiferromagnetic", "net_spin_moment_μB_per_formula_unit": 0.0, "largest_atomic_spin_moment_μB": 1.0}, "structure": {"cell": {"a": 4.401, "b": 15.804, "c": 11.425}, "sites": [["Cs", "4c", 0, 0.257, 0.25], ["Ce", "4a", 0, 0, 0], ["Cd", "4c", 0, 0.5411, 0.25], ["Se", "4c", 0, 0.9381, 0.25], ["Se", "8f", 0, 0.3752, 0.551]], "relaxed_in": "optB88-vdW", "starting_structure": "a measured one from the Crystallography Open Database", "before_relaxation": {"space_group": "Cmcm", "cell": {"a": 4.388, "b": 15.758, "c": 11.424}, "sites": [["Cs", "4c", 0, 0.2578, 0.25], ["Ce", "4a", 0, 0, 0], ["Cd", "4c", 0, 0.5401, 0.25], ["Se", "4c", 0, 0.9396, 0.25], ["Se", "8f", 0, 0.3764, 0.5535]]}}, "measured": ["Measured at 153 K: a = 4.388 Å, b = 15.758 Å and c = 11.424 Å (Mitchell et al., Inorganic Chemistry, 2003; COD 4313789). The relaxed volume is 0.6% larger. In the measured cell, the relaxed fractional coordinates put every atom within 0.04 Å of its measured place."], "notes_on_the_results": {"notes": ["Relaxed CsCeCdSe₃: space group Cmcm, 12 atoms in the primitive cell, 33.11 Å³ per atom, 5.20 g/cm³", "Neighbours: Cs has 8 Se (2 at 3.61, 4 at 3.79 and 2 at 3.91 Å). Ce has 6 Se (4 at 3.01 and 2 at 3.02 Å) [CeSe₆ octahedron, angles 86 to 94°]. Cd has 4 Se (2 at 2.63 and 2 at 2.74 Å) [CdSe₄ tetrahedron, angles 107 to 120°]. Se1 has 2 Cd at 2.74 Å (107° apart), 2 Ce at 3.02 Å and 2 Cs at 3.61 Å. Se2 has 1 Cd at 2.63 Å, 2 Ce at 3.01 Å and 3 Cs (2 at 3.79 and 1 at 3.91 Å). The shortest Ce–Cd distance is 3.66 Å.", "Formation energy: −1.410 eV per atom, from bcc Cs (space group Im-3m), fcc Ce (space group Fm-3m), hcp Cd (space group P6_3/mmc) and trigonal Se (space group P3_121).", "Magnetism: undecided, since the states that were compared may fill their orbitals differently. The results here are for the one that ends lowest, which is antiferromagnetic, with no net moment. Spins are parallel out to 4.40 Å, and opposed in all of the Ce–Ce pairs at 5.71 Å and in all at 7.21 Å. The spins form alternating (001) layers, 5.7 Å apart. The pairs that Se bridges at over 140° are Ce–Se–Ce at 5.71 Å (142°), all opposed. The moments within atomic spheres, whose radii are about 0.4 of each atom's shortest bond and so grow with it, are Ce ±1.00 μB.", "This is the lowest state found from ten collinear starts. On the structure relaxed from parallel spins, rougher runs with fewer k-points give the states these energies in meV per Ce, by the share of Ce–Ce pairs that are opposed: all at 4.40 Å, all at 5.71 Å and half at 8.20 Å, −117; none at 4.40 Å, all at 5.71 Å and all at 8.20 Å, −117; this order (none at 4.40 Å, all at 5.71 Å and none at 8.20 Å), −117; all at 4.40 Å, half at 5.71 Å and half at 8.20 Å, −117; parallel, 0. With the full k-points, and relaxed only where that promised a gain, this state lies 117 meV per Ce below parallel spins. This order promised next to none, so its structure is the one to which the parallel start relaxed. The order that is lowest in the list has no final run to set against this one, so the pattern of the opposed spins is in doubt. The list leaves out further states, from −117 up. In the list, the state at 0 is a metal.", "In our runs on such 4f spins, the parallel order and the best opposed one mostly lie within a few meV, so a difference this large probably comes from another filling of the 4f orbitals. It isn't counted as a coupling of the spins, and the order is in doubt.", "Band gap (optB88-vdW): 0.34 eV, direct, at the zone-boundary point k = (0.5, 0.5, 0.5). The valence bands are as high at the zone-boundary point k = (0.5, 0.5, 0), to within 0.01 eV. Here k is in the reciprocal axes of the conventional cell."], "on_the_method": {"caveats": ["This order promised next to none, so its structure is the one to which the parallel start relaxed. The order that is lowest in the list has no final run to set against this one, so the pattern of the opposed spins is in doubt.", "In our runs on such 4f spins, the parallel order and the best opposed one mostly lie within a few meV, so a difference this large probably comes from another filling of the 4f orbitals. It isn't counted as a coupling of the spins, and the order is in doubt."]}}, "run_times": {"this_calculation": ["VASP, optB88-vdW single point, 8 runs (12 atoms): from 1.9 min (81 k-points, light settings) to 14 min (120 k-points, spin-polarised) on 16 vCPUs, summing to 51 min.", "VASP, optB88-vdW single point, 7 runs (24 atoms, 40 k-points, spin-polarised, light settings): 7.5 to 50 min each on 32 vCPUs, summing to 2.1 h.", "The learned potential PET-OMat, finite-difference Hessian to precondition DFT's relaxation, 4 runs (12 atoms): 9 to 15 s each on 4 vCPUs (Intel Xeon), summing to 47 s.", "VASP, optB88-vdW relaxation, 4 runs (12 atoms, spin-polarised): from 9.6 min (24 k-points, 3 steps) to 35 min (81 k-points, 7 steps) on 16 vCPUs, summing to 94 min.", "VASP, optB88-vdW single point with band energies (12 atoms, 81 k-points, bands at 147 k-points, spin-polarised): 13 min on 16 vCPUs (Intel Xeon).", "Together these used 110 vCPU-hours."]}}